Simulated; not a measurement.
{"title": "Selective deposition: H₂ [hydrogen] on what Mo(MeCp)(CO)₂(NO) [dicarbonyl(methylcyclopentadienyl)(nitrosyl)molybdenum] leaves on methylated amorphous SiO₂ (a model of SiOCH), with 2.8 Si–CH₃ and 1.4 OH per nm²", "notation": "A star marks what is bound to the surface. MeCp is methylcyclopentadienyl, CO is carbonyl and NO is nitrosyl. Where an atom is called the face's, it may be the fragment's.", "series": [{"series": "Selective deposition: H₂ [hydrogen] on what Mo(MeCp)(CO)₂(NO) [dicarbonyl(methylcyclopentadienyl)(nitrosyl)molybdenum] leaves on each surface", "what_changes": "the surface"}, {"series": "Selective deposition: H₂ [hydrogen] on what each precursor leaves on methylated amorphous SiO₂ (a model of SiOCH), with 2.8 Si–CH₃ and 1.4 OH per nm²", "what_changes": "the precursor"}, {"series": "Selective deposition: each co-reactant on what Mo(MeCp)(CO)₂(NO) [dicarbonyl(methylcyclopentadienyl)(nitrosyl)molybdenum] leaves on methylated amorphous SiO₂ (a model of SiOCH), with 2.8 Si–CH₃ and 1.4 OH per nm²", "what_changes": "the co-reactant"}], "method": {"slab": "The slab was cut from a glass that the learned potential PET-MAD-S 1.6 quenched from the melt, and that r²SCAN+rVV10 relaxed to zero stress. Its lower part is held, and the cut bonds there are capped with H or OH. That potential chose which silanols to condense, and CH₃ then took the place of four of the six OH that were left. One OH lies in the open, and the other is sheltered, on a Si that also bears a CH₃. r²SCAN+rVV10 relaxed that, and found none of a learned potential's annealed forms lower. It carries the product of the fastest first reaction that was found, O–H* + Mo(MeCp)(CO)₂(NO) → O–Mo(CO)₂(NO)* + MeCpH. For this record DFT relaxed all but the 34 held atoms of the slab's 115 (MoSi₂₉C₆H₁₉NO₅₉), in a periodic cell of 12.05 by 12.04 Å at 91° (1.45 nm²) that is 27.5 Å high.", "dft": "Plane-wave PAW DFT, with a cutoff of 540 eV (around which the plane waves fade out), the Γ point alone, Gaussian smearing of 0.01 eV and a dipole correction. Each gas is one molecule in a box, at the same cutoff. Structures were converged on r²SCAN+rVV10's own forces, to 0.03 eV/Å unless a doubt says otherwise, by our optimiser, in which a learned potential only chooses the next point. Each energy is then a single point with a search for lower electronic states, magnetic ones included. The values in HSE06-D3(BJ), optB88-vdW, rev-vdW-DF2 and ωB97M-V are such single points on r²SCAN+rVV10's structures, and not those methods' own minima or saddles.", "search_for_poses": "The bound state is the lowest unreacted one that the searches for reactions met, so only places near the reacting sites were tried.", "search_for_reactions": "The sorts of reaction were chosen by rule, from the molecule's groups and the face's sites. Each was searched with the potential PET-MAD (PET-MAD-S 1.6, learned from r²SCAN without spin), with D3(BJ) added, from many docked starts at a few sites of each kind, by climbing from half-made bonds and by driving them. A second search with a learned potential proposed further paths. DFT followed the likeliest paths of the likeliest sorts, going by their tops and by how firmly their products are held. A product is its own path's, and a lower one may lie at another site. A saddle has a negative curvature in DFT, and was followed down on both sides. No barrier was searched for between the gas, the bound state and a path's own start. A lower path, or another reaction altogether, may exist.", "warnings": "The optimiser's points go through the program's interface for dynamics, which can warn of a trajectory's energy whenever the search jumps to an unrelated structure. A real change of electronic state at a given structure shows against its single point, and is then listed as a doubt.", "states": "All of these are r²SCAN+rVV10's, unless a key names another method. An atom's number is its place in the cell, and a bonded neighbour is any atom within about 1.3 times the sum of the covalent radii, which at a saddle can be a mere contact. Energies count from the surface before the step, with any arriving gas far away. An imaginary wavenumber is from DFT's curvature along a direction that the optimiser's model gave, so its size is a lower limit. A slab's gap and edges are those of the whole thin slab at its k-points, surface states and underside included, so they aren't the material's own. Where a molecule has no bound empty level, its LUMO is a state of its box. The dipole is the whole cell's, and is positive where its positive end is on top. Lists of vibrations hold the other atoms still, and so can give a smaller imaginary one. Positions are those of the molecule and the atoms that hold it, with the vacuum along +z."}, "known_errors": ["This method's transition states missed our check against measurements: r²SCAN+rVV10 put 18 of 19, mostly of small molecules on silicon and metals, lower against the gas than experiments do, and was off by 0.38 eV on average (76% of their mean size, or 3.7 decades in a rate at 250 °C), and rev-vdW-DF2 by 0.30 eV (59%). A second check judged r²SCAN+rVV10's mean errors by pass marks that we fixed beforehand. Its measurements are mostly of small molecules, and its desorptions mostly of weakly bound ones, near 200 K. The 55 free-energy barriers to desorption from metals were 22% off, mostly too high, which passes, but is no better than guessing one value for all (rev-vdW-DF2 was 30% off, mostly too low, and misses). Without Au and Ag r²SCAN+rVV10's error is 32%, which would miss. The 31 on bare oxides and graphite were 18% off, which passes (rev-vdW-DF2 was 29% off, and misses). The 20 prefactors of desorption were 1.5 decades off, mostly too high, which only just passes, but is no better than guessing one value for all. The 16 free-energy barriers to a first reaction on metals were 26% off, mostly too low, which misses (rev-vdW-DF2 was 26% off, mostly too low, and misses). The 14 free-energy barriers to a layer's decomposition on metals were 51% off, mostly too high, which misses, and is no better than guessing one value for all (rev-vdW-DF2 was 50% off, and misses). The worst was four times too high, in a perfect layer that left its fragments no free site, and 3 more layers gave no value. The 10 chances that a precursor reacts at a collision were 4.2 decades off, too high in 8, which misses, and is no better than guessing one value for all (rev-vdW-DF2 was 4.0 decades off, too high in 8, and misses). About half of those references are our estimates from the dose that saturates a face, whereas the calculation is for its best site. The 12 chances that H₂ or CH₄ reacts at a collision with a metal were 1.6 decades off, too high in 12, which passes (rev-vdW-DF2 was 1.0 decades off, too high in 10, and passes). The 43 full layers' densities were 27% off, which misses. On metals the outcome was right for 42 of 43 molecules that react on heating, and 18 of 27 that leave whole, which misses. Another 5 of its slowest cases hadn't ended. No rate was checked for a precursor of Mo, Ru or Hf, on a native oxide, or for any precursor on a layer.", "In r²SCAN+rVV10, 39 bound states moved by 0.02 eV on average (1% of the binding), and by 0.2 eV at most. The tops of 34 fastest reactions moved by 0.11 eV (11% of the barrier): four were lower by 0.1 to 0.5 eV, and three were higher, the worst by 0.8 and 1.2 eV. Once a slower reaction's top fell by 0.5 eV, which made it the fastest. Both searches share their potentials and their rules for sites, so they can miss the same path.", "Outside the rates, energies are electronic ones, extrapolated to no smearing, with no zero-point, thermal or entropy terms and no spin–orbit coupling. They hold for this slab and coverage, and the slab's size wasn't varied for this case.", "The face is one ideal slab, without steps, defects or impurities other than any that its description names, and it carries one such molecule in each cell.", "These are calculated steps on ideal slabs, and no forecast of whether or where a film grows, even where the methods agree. A rule that we built on such steps called 22 of 50 published cases of selective deposition rightly (44%), where always saying “no selectivity” gets 25.", "The SiOCH slab may not be in its lowest form. "], "doubts": ["This is one patch of 1.5 nm² of one glass, whose sites differ from each other and from other patches'. It has strained small rings, and hollows about 5 Å deep. Its methyls are all on top, where a real low-k film also has them inside, and often pores."], "binding": {"value": {"quantity": "adsorption energy, which is negative where it binds. With its sign turned it's the barrier to desorption, if none lies in the way of adsorption", "eV": {"r²SCAN+rVV10": -0.05, "HSE06-D3(BJ)": -0.04, "optB88-vdW": 0.0, "rev-vdW-DF2": -0.01, "ωB97M-V": -0.06}, "agreement": "The slab's 5 methods with dispersion span 0.06 eV, about a value near zero."}, "held_by": "no bond or hydrogen bond, going by distances", "shortest_distances_Å": {"its H to the face's Mo": 2.25}, "states": {"the surface alone": {"bonded_neighbours_Å": {"Mo109": "N114 1.80, C110 1.94, C112 1.95, O106 1.95"}, "bader_charges_e": {"Mo109": 1.68}, "gap_eV": {"r²SCAN+rVV10": 2.87, "HSE06-D3(BJ)": 3.68}, "band_edges_from_the_vacuum_eV": {"r²SCAN+rVV10": {"highest_filled": -6.2, "lowest_empty": -3.32}, "HSE06-D3(BJ)": {"highest_filled": -6.65, "lowest_empty": -2.97}}, "dipole_e_Å": -0.29}, "the free molecule": {"bonded_neighbours_Å": {"H116": "H117 0.74", "H117": "H116 0.74"}, "bader_charges_e": {"H116": 0.0, "H117": 0.0}, "homo_lumo_gap_eV": {"r²SCAN+rVV10": 10.91, "HSE06-D3(BJ)": 11.49}}, "the bound molecule": {"bonded_neighbours_Å": {"Mo109": "N114 1.79, C110 1.96, C112 1.97, O106 1.97", "H116": "H117 0.76", "H117": "H116 0.76"}, "bader_charges_e": {"Mo109": 1.69, "H116": -0.01, "H117": 0.04, "sum over the atoms from the gas": 0.02}, "gap_eV": {"r²SCAN+rVV10": 2.82, "HSE06-D3(BJ)": 3.65}, "dipole_e_Å": 0.0}}, "vibrations": {"method": "r²SCAN+rVV10, harmonic, with imaginary wavenumbers written as negative", "moving_atoms": "H2", "zero_point_energy_less_the_reactants_eV": 0.11, "wavenumbers_per_cm": [4173, 875, 438, 325, 254, 188]}, "positions_Å": "O106 11.29 0.81 15.79; Mo109 13.01 1.19 16.69; C110 13.48 2.47 18.08; C112 14.52 0.12 17.37; N114 14.19 2.04 15.64; H116 12.11 0.19 18.49; H117 11.52 0.08 18.02"}, "reactions": [{"sort": "displacement of the fragment's CO", "equation": "Mo(CO)₂(NO)* + H₂ → Mo(CO)(NO)(H₂)* + CO", "reacting_bonds": {"where_the_path's_search_began": "at the grafted Mo", "bonds_to_form": ["Mo109–H117"], "bonds_to_break": ["Mo109–C112"], "pairs_that_the_search_drew_together": ["Mo109–H116"], "bonds_free_to_break_or_stay": ["H116–H117"]}, "outcome": "One saddle was found on the path. Another proposed path has a saddle 1.91 eV lower in r²SCAN+rVV10, but was passed over, as its product was poorer or its other stages higher or not found.", "values": [{"quantity": "barrier, from the bound molecule to the highest saddle", "eV": {"r²SCAN+rVV10": 1.93, "HSE06-D3(BJ)": 1.84, "optB88-vdW": 1.86, "rev-vdW-DF2": 1.91, "ωB97M-V": 1.55}, "agreement": "The slab's 5 methods with dispersion span 0.38 eV, or 20% of r²SCAN+rVV10's value."}, {"quantity": "energy of the highest saddle, from the reactants apart", "eV": {"r²SCAN+rVV10": 1.88, "HSE06-D3(BJ)": 1.8, "optB88-vdW": 1.86, "rev-vdW-DF2": 1.89, "ωB97M-V": 1.49}, "agreement": "The slab's 5 methods with dispersion agree on the sign, and span 0.40 eV, or 21% of r²SCAN+rVV10's value."}, {"quantity": "reaction energy with all the products on the surface, from the reactants apart", "eV": {"r²SCAN+rVV10": 1.26, "HSE06-D3(BJ)": 1.11, "optB88-vdW": 1.3, "rev-vdW-DF2": 1.3, "ωB97M-V": 0.85}, "agreement": "The slab's 5 methods with dispersion agree on the sign, and span 0.45 eV, or 36% of r²SCAN+rVV10's value."}, {"quantity": "reaction energy with the by-product in the gas, from the reactants apart", "eV": {"r²SCAN+rVV10": 1.36, "HSE06-D3(BJ)": 1.22, "optB88-vdW": 1.42, "rev-vdW-DF2": 1.38, "ωB97M-V": 0.94}, "agreement": "The slab's 5 methods with dispersion agree on the sign, and span 0.48 eV, or 35% of r²SCAN+rVV10's value."}, {"quantity": "desorption energy of the by-product, which includes the surface's relaxation afterwards, with no barrier searched for", "eV": {"r²SCAN+rVV10": 0.1, "HSE06-D3(BJ)": 0.11, "optB88-vdW": 0.12, "rev-vdW-DF2": 0.08, "ωB97M-V": 0.09}, "agreement": "The slab's 5 methods with dispersion agree on the sign, and span 0.04 eV, about a value near zero."}], "states": [{"state": "the path's start", "is": "a minimum", "energy_eV": -0.05, "lengths_Å": {"Mo109–H117": 2.29, "Mo109–C112": 1.97, "Mo109–H116": 2.25, "H116–H117": 0.76}, "bonded_neighbours_Å": {"Mo109": "N114 1.79, C110 1.96, C112 1.97, O106 1.97", "C112": "O113 1.15, Mo109 1.97", "H116": "H117 0.76", "H117": "H116 0.76"}, "bader_charges_e": {"Mo109": 1.69, "C112": 0.88, "H116": -0.01, "H117": 0.04, "sum over the atoms from the gas": 0.02}, "gap_eV": {"r²SCAN+rVV10": 2.82, "HSE06-D3(BJ)": 3.65}, "dipole_e_Å": 0.0}, {"state": "the saddle", "is": "a saddle", "energy_eV": 1.88, "lengths_Å": {"Mo109–H117": 1.95, "Mo109–C112": 2.94, "Mo109–H116": 1.95, "H116–H117": 0.82}, "angles_deg": {"C112–Mo109–H117": 63, "H116–H117–Mo109": 78}, "imaginary_wavenumber_per_cm": 323, "bonded_neighbours_Å": {"Mo109": "N114 1.77, O106 1.91, C110 1.93, H117 1.95, H116 1.95", "C112": "O113 1.13", "H116": "H117 0.82, Mo109 1.95", "H117": "H116 0.82, Mo109 1.95"}, "bader_charges_e": {"Mo109": 1.66, "C112": 1.14, "H116": -0.03, "H117": -0.04}, "gap_eV": {"r²SCAN+rVV10": 2.17, "HSE06-D3(BJ)": 3.03}, "dipole_e_Å": -0.08}, {"state": "the path's end", "is": "a minimum", "energy_eV": 1.26, "lengths_Å": {"Mo109–H117": 1.76, "Mo109–C112": 4.04, "Mo109–H116": 1.77, "H116–H117": 0.94}, "bonded_neighbours_Å": {"Mo109": "H117 1.76, H116 1.77, N114 1.78, C110 1.94, O106 1.94", "C112": "O113 1.13", "H116": "H117 0.94, Mo109 1.77", "H117": "H116 0.94, Mo109 1.76"}, "bader_charges_e": {"Mo109": 1.61, "C112": 1.2, "H116": -0.03, "H117": -0.08}, "gap_eV": {"r²SCAN+rVV10": 2.98, "HSE06-D3(BJ)": 3.82}, "dipole_e_Å": -0.15}, {"state": "the surface after the step", "is": "a minimum", "lengths_Å": {"Mo109–H117": 1.75, "Mo109–H116": 1.76, "H116–H117": 0.95}, "bonded_neighbours_Å": {"Mo109": "H117 1.75, H116 1.76, N114 1.78, C110 1.94, O106 1.94", "H116": "H117 0.95, Mo109 1.76", "H117": "H116 0.95, Mo109 1.75"}, "bader_charges_e": {"Mo109": 1.61, "H116": -0.04, "H117": -0.08}, "gap_eV": {"r²SCAN+rVV10": 3.01, "HSE06-D3(BJ)": 3.84}, "band_edges_from_the_vacuum_eV": {"r²SCAN+rVV10": {"highest_filled": -5.97, "lowest_empty": -2.96}, "HSE06-D3(BJ)": {"highest_filled": -6.44, "lowest_empty": -2.6}}, "dipole_e_Å": -0.12}, {"state": "the leaving gas", "is": "a molecule of CO", "bonded_neighbours_Å": {"C112": "O113 1.13"}, "bader_charges_e": {"C112": 1.21}, "homo_lumo_gap_eV": {"r²SCAN+rVV10": 7.82, "HSE06-D3(BJ)": 9.19}}], "vibrations_at_its_top": {"method": "r²SCAN+rVV10, harmonic, with imaginary wavenumbers written as negative", "moving_atoms": "CH2MoNO3", "zero_point_energy_less_the_reactants_eV": 0.08, "wavenumbers_per_cm": [3149, 2138, 1729, 1405, 923, 838, 826, 643, 551, 437, 389, 375, 359, 275, 250, 215, 161, 140, 115, 104, 61, 44, 23, -327]}, "positions_Å": {"the saddle": "O106 11.26 0.71 15.77; Mo109 12.95 0.98 16.63; C110 12.89 2.21 18.12; C112 15.75 1.12 17.49; O113 16.47 1.98 17.32; N114 13.98 2.13 15.76; H116 13.55 -0.24 18.03; H117 13.72 -0.66 17.34", "the surface after the step": "O106 11.37 0.85 15.73; Mo109 13.17 1.26 16.36; C110 13.49 2.39 17.90; N114 14.49 2.15 15.57; H116 14.30 0.48 17.46; H117 14.30 -0.04 16.66"}}, {"sort": "scission of its H–H bond across the fragment's bond to the face", "equation": "Mo(CO)₂(NO)* + H₂ → MoH(CO)₂(NO)* + H*, with that H on an atom that held the fragment", "reacting_bonds": {"where_the_path's_search_began": "with its hydrogen going to an O atom bonded to one Mo and one Si", "bonds_to_form": ["H117–O106", "Mo109–H116"], "bonds_to_break": ["H116–H117"], "bonds_free_to_break_or_stay": ["Mo109–O106"]}, "outcome": "One saddle was found on the path.", "values": [{"quantity": "barrier, from the bound molecule to the highest saddle", "eV": {"r²SCAN+rVV10": 0.89, "HSE06-D3(BJ)": 0.87, "optB88-vdW": 0.98, "rev-vdW-DF2": 0.94, "ωB97M-V": 0.96}, "agreement": "The slab's 5 methods with dispersion span 0.11 eV, or 12% of r²SCAN+rVV10's value."}, {"quantity": "energy of the highest saddle, from the reactants apart", "eV": {"r²SCAN+rVV10": 0.84, "HSE06-D3(BJ)": 0.83, "optB88-vdW": 0.97, "rev-vdW-DF2": 0.93, "ωB97M-V": 0.9}, "agreement": "The slab's 5 methods with dispersion agree on the sign, and span 0.14 eV, or 17% of r²SCAN+rVV10's value."}, {"quantity": "reaction energy with all the products on the surface, from the reactants apart", "eV": {"r²SCAN+rVV10": 0.67, "HSE06-D3(BJ)": 0.63, "optB88-vdW": 0.81, "rev-vdW-DF2": 0.79, "ωB97M-V": 0.6}, "agreement": "The slab's 5 methods with dispersion agree on the sign, and span 0.21 eV, or 31% of r²SCAN+rVV10's value."}], "states": [{"state": "the saddle", "is": "a saddle", "energy_eV": 0.84, "lengths_Å": {"H117–O106": 1.16, "Mo109–H116": 1.92, "H116–H117": 1.11, "Mo109–O106": 2.22}, "angles_deg": {"H116–H117–O106": 150, "Mo109–O106–H117": 66, "H117–H116–Mo109": 80, "O106–Mo109–H116": 64}, "imaginary_wavenumber_per_cm": 934, "bonded_neighbours_Å": {"O106": "H117 1.16, Si71 1.61, Mo109 2.22", "Mo109": "N114 1.82, H116 1.92, H117 2.04, C112 1.93, C110 1.96, O106 2.22", "H116": "Mo109 1.92", "H117": "O106 1.16, Mo109 2.04"}, "bader_charges_e": {"O106": -1.48, "Mo109": 1.59, "H116": -0.45, "H117": 0.48, "sum over the atoms from the gas": 0.03}, "gap_eV": {"r²SCAN+rVV10": 2.73, "HSE06-D3(BJ)": 3.6}, "dipole_e_Å": -0.4}, {"state": "the path's end", "is": "a minimum", "energy_eV": 0.67, "lengths_Å": {"H117–O106": 0.96, "Mo109–H116": 1.8, "H116–H117": 2.23, "Mo109–O106": 2.33}, "bonded_neighbours_Å": {"O106": "H117 0.96, Si71 1.65, Mo109 2.33", "Mo109": "H116 1.80, N114 1.85, C112 1.93, C110 1.94, O106 2.33", "H116": "Mo109 1.80", "H117": "O106 0.96"}, "bader_charges_e": {"O106": -1.45, "Mo109": 1.5, "H116": -0.45, "H117": 0.64, "sum over the atoms from the gas": 0.18}, "gap_eV": {"r²SCAN+rVV10": 2.94, "HSE06-D3(BJ)": 3.81}, "dipole_e_Å": -0.61}]}], "rates": {"about": "Rates are by transition-state theory, from each named method's energies on r²SCAN+rVV10's structures, with a value for each temperature. The spread is the range of the methods' logarithms. rev-vdW-DF2 and optB88-vdW are close kin, so their agreement shows little. Gases are ideal, with their translation, rigid rotation, symmetry number and spin. Calculated vibrations are r²SCAN+rVV10's harmonic ones, of the whole molecule and of the surface's light atoms that it engages. A small imaginary one counts as real, and any under 50 cm⁻¹ is raised to that. Estimated vibrations come from a rule of ours, which turns a gas's rigid motions into soft vibrations and is fitted to calculated ones, so their prefactors are only typical ones. On 919 calculated states, most of them outside that fit, it misses the free energy's thermal part by 12% on average (about 13-fold in a rate at 280 °C), and by far more with bulky ligands, so it's shifted to match a like calculated state where there is one. Where H₂ meets a precursor's fragment, the estimate for a top or an added product is instead the median of the like calculated ones, which misses those by 7% on average. Every site is taken to cover 0.2 nm², to match the calculated one, to ignore its neighbours and to trap each molecule that strikes it while it's empty. Desorption follows from that by detailed balance. “At once” marks a constant over kT/h, about 10¹³ s⁻¹, where this theory fails and no spread is given. A reaction's rate is how fast an unreacted site is converted for good, if that were its only reaction. A product can fall back until its by-product leaves, or until a further step uses it up, which is assumed to take a second. Only the time that a site spends unreacted is counted, so a rate can exceed that step's. The rate includes the wait for a molecule, so it can't exceed the collisions, and methods that all reach that limit may still differ on the barrier. Tunnelling, other conformers and a weakly bound molecule's free gliding are left out, so the spread isn't the whole error. These are single steps on an ideal face, and not rates of growth.", "celsius": [150, 250, 350, 450], "gas_pressure_Pa": 10, "log10_collisions_with_a_site_per_second": [5.3, 5.2, 5.2, 5.1], "the_whole_molecule": {"vibrations": "calculated", "entropy_of_adsorption_J_per_mol_K_at_250_C_and_1_bar": -102, "desorption": {"log10_rate_constant_per_second": {"r²SCAN+rVV10": ["at once", "at once", "at once", "at once"], "rev-vdW-DF2": ["at once", "at once", "at once", "at once"], "optB88-vdW": ["at once", "at once", "at once", "at once"], "HSE06-D3(BJ)": ["at once", "at once", "at once", "at once"], "ωB97M-V": ["at once", "at once", "at once", "at once"]}}, "log10_share_of_sites_taken_if_it_did_not_react": {"r²SCAN+rVV10": [-9.7, -9.6, -9.6, -9.5], "rev-vdW-DF2": [-10.2, -10.0, -9.9, -9.8], "optB88-vdW": [-10.2, -10.1, -9.9, -9.8], "HSE06-D3(BJ)": [-9.8, -9.7, -9.6, -9.6], "ωB97M-V": [-9.6, -9.5, -9.5, -9.5], "spread": [0.6, 0.6, 0.4, 0.3]}}, "reactions": [{"equation": "Mo(CO)₂(NO)* + H₂ → Mo(CO)(NO)(H₂)* + CO", "vibrations": "calculated", "over_its_transition_state_from_the_bound_molecule": {"log10_prefactor_per_second_at_250_C": 13.0, "arrhenius_activation_energy_eV_at_250_C": {"r²SCAN+rVV10": 1.9, "rev-vdW-DF2": 1.88, "optB88-vdW": 1.84, "HSE06-D3(BJ)": 1.81, "ωB97M-V": 1.52}, "log10_rate_constant_per_second": {"r²SCAN+rVV10": [-9.7, -5.4, -2.4, -0.3], "rev-vdW-DF2": [-9.4, -5.1, -2.2, -0.1], "optB88-vdW": [-8.9, -4.8, -1.9, 0.1], "HSE06-D3(BJ)": [-8.6, -4.5, -1.7, 0.3], "ωB97M-V": [-5.2, -1.7, 0.6, 2.3], "spread": [4.5, 3.7, 3.0, 2.6]}}, "log10_reverse_rate_constant_per_second": {"r²SCAN+rVV10": [4.3, 5.7, 6.6, 7.3], "rev-vdW-DF2": [4.5, 5.8, 6.8, 7.4], "optB88-vdW": [4.9, 6.2, 7.1, 7.7], "HSE06-D3(BJ)": [3.4, 4.9, 6.0, 6.8], "ωB97M-V": [4.0, 5.4, 6.4, 7.1], "spread": [1.5, 1.3, 1.1, 0.9]}, "desorption_of_its_by_product": "at once", "log10_chance_that_a_colliding_molecule_reacts_before_it_leaves": {"r²SCAN+rVV10": [-24.6, -20.2, -17.2, -15.0], "rev-vdW-DF2": [-24.9, -20.4, -17.3, -15.1], "optB88-vdW": [-24.4, -20.0, -17.0, -14.8], "HSE06-D3(BJ)": [-23.7, -19.4, -16.5, -14.4], "ωB97M-V": [-20.0, -16.5, -14.0, -12.3], "spread": [4.9, 3.9, 3.3, 2.8]}, "log10_rate_per_site_per_second_if_it_were_the_only_reaction": {"r²SCAN+rVV10": [-19.4, -15.0, -12.0, -9.8], "rev-vdW-DF2": [-19.6, -15.2, -12.1, -9.9], "optB88-vdW": [-19.2, -14.8, -11.9, -9.7], "HSE06-D3(BJ)": [-18.4, -14.2, -11.4, -9.3], "ωB97M-V": [-14.8, -11.3, -8.9, -7.1], "spread": [4.8, 3.9, 3.2, 2.8]}}, {"equation": "Mo(CO)₂(NO)* + H₂ → MoH(CO)₂(NO)* + H*, with that H on an atom that held the fragment", "note": "By r²SCAN+rVV10 at 150 °C its product mostly falls back, so its rate rests on the assumed further step, and would be higher if that is quicker.", "vibrations": "calculated and estimated", "over_its_transition_state_from_the_bound_molecule": {"log10_prefactor_per_second_at_250_C": 11.9, "log10_rate_constant_per_second": {"r²SCAN+rVV10": [2.0, 3.9, 5.2, 6.1], "rev-vdW-DF2": [1.5, 3.5, 4.9, 5.8], "optB88-vdW": [1.0, 3.1, 4.5, 5.5], "HSE06-D3(BJ)": [2.3, 4.1, 5.4, 6.3], "ωB97M-V": [1.3, 3.3, 4.7, 5.7], "spread": [1.3, 1.0, 0.9, 0.8]}}, "log10_rate_per_site_per_second_if_it_were_the_only_reaction": {"r²SCAN+rVV10": [-20.3, -18.4, -17.2, -16.3], "rev-vdW-DF2": [-21.7, -19.6, -18.1, -17.1], "optB88-vdW": [-22.0, -19.8, -18.3, -17.3], "HSE06-D3(BJ)": [-19.8, -18.0, -16.8, -16.0], "ωB97M-V": [-19.5, -17.8, -16.6, -15.8], "spread": [2.5, 2.0, 1.7, 1.5]}}]}, "notes_on_the_results": {"doubts": ["The fragment is taken as given. By r²SCAN+rVV10 at 250 °C and 10 Pa it forms at 10^-7.0 s⁻¹ for each site."]}, "run_times": ["r²SCAN+rVV10 relaxation, with the learned potential PET-MAD choosing the steps, 10 runs (115 to 117 atoms): 99 to 324 s each on 16 vCPUs (AMD EPYC, Intel Xeon).", "r²SCAN+rVV10 single point, with a search for lower electronic states, 16 runs (115 to 117 atoms): 99 to 471 s each on 16 vCPUs (AMD EPYC, Intel Xeon).", "r²SCAN+rVV10 relaxation of a molecule in the DFT code, with the learned potential PET-MAD choosing the steps, 2 runs (2 atoms): 13 to 20 s each on 8 vCPUs (AMD EPYC, Intel Xeon).", "r²SCAN+rVV10 single point of a molecule in the DFT code, with a search for lower electronic states, 2 runs (2 atoms): 18 to 25 s each on 8 vCPUs (AMD EPYC, Intel Xeon).", "search for the step's paths with the learned potential PET-MAD and D3(BJ), 2 runs (117 atoms): 3,377 to 4,549 s each on 16 vCPUs (AMD EPYC).", "first guesses at the step's saddles with the learned potential PET-MAD and D3(BJ), 2 runs (117 atoms): 473 to 567 s each on 16 vCPUs (AMD EPYC).", "searches for saddles and their ends with a learned potential, and not DFT, 6 runs (117 atoms): 6 to 163 s each on one shared H100.", "turning groups about their bonds, with no energies, 2 runs: 2 s each on 4 vCPUs (AMD EPYC).", "checks of the proposed structures with the learned potential PET-MAD and D3(BJ), 2 runs (117 atoms): 330 to 587 s each on 8 vCPUs (AMD EPYC).", "r²SCAN+rVV10 search for saddles and their ends in the DFT code, with the learned potential PET-MAD choosing the steps, 2 runs (117 atoms): 721 to 1,184 s each on 32 vCPUs (AMD EPYC, Intel Xeon).", "anneals by molecular dynamics, and relaxations with a learned potential, and not DFT, 2 runs (115 to 117 atoms): 36 to 52 s each on one shared H100.", "rev-vdW-DF2 single point of a molecule in the DFT code, with a search for lower electronic states, 2 runs (2 atoms): 10 to 16 s each on 8 vCPUs (AMD EPYC, Intel Xeon).", "optB88-vdW single point of a molecule in the DFT code, with a search for lower electronic states, 2 runs (2 atoms): 10 to 16 s each on 8 vCPUs (AMD EPYC, Intel Xeon).", "HSE06-D3(BJ) single point of a molecule in the DFT code, with a search for lower electronic states, 2 runs (2 atoms): 9 to 14 s each on 8 vCPUs (AMD EPYC, Intel Xeon).", "ωB97M-V single point of a molecule in the DFT code, with a search for lower electronic states, 2 runs (2 atoms): 25 to 39 s each on 8 vCPUs (AMD EPYC, Intel Xeon).", "rev-vdW-DF2 single point, with a search for lower electronic states (115 atoms): 58 s on 16 vCPUs (Intel Xeon).", "optB88-vdW single point, with a search for lower electronic states (115 atoms): 77 s on 16 vCPUs (AMD EPYC).", "HSE06-D3(BJ) single point, with a search for lower electronic states (115 atoms): 792 s on 16 vCPUs (Intel Xeon).", "ωB97M-V single point, with a search for lower electronic states (115 atoms): 1,245 s on 16 vCPUs (AMD EPYC).", "rev-vdW-DF2 single points on 3 structures in the DFT code, with a search for lower electronic states (117 atoms): 372 s on 16 vCPUs (Intel Xeon).", "optB88-vdW single points on 3 structures in the DFT code, with a search for lower electronic states (117 atoms): 251 s on 16 vCPUs (AMD EPYC).", "HSE06-D3(BJ) single points on 3 structures in the DFT code, with a search for lower electronic states (117 atoms): 1,130 s on 16 vCPUs (AMD EPYC).", "ωB97M-V single points on 3 structures in the DFT code, with a search for lower electronic states (117 atoms): 3,304 s on 16 vCPUs (Intel Xeon).", "rev-vdW-DF2 single points on 4 structures in the DFT code, with a search for lower electronic states (117 atoms): 229 s on 16 vCPUs (Intel Xeon).", "optB88-vdW single points on 4 structures in the DFT code, with a search for lower electronic states (117 atoms): 272 s on 16 vCPUs (AMD EPYC).", "HSE06-D3(BJ) single points on 4 structures in the DFT code, with a search for lower electronic states (117 atoms): 1,395 s on 16 vCPUs (Intel Xeon).", "ωB97M-V single points on 4 structures in the DFT code, with a search for lower electronic states (117 atoms): 15,304 s on 16 vCPUs (Intel Xeon).", "r²SCAN+rVV10 force constants by finite differences in the DFT code, 8 runs (115 to 117 atoms): 176 to 1,698 s each on 16 vCPUs (Intel Xeon).", "r²SCAN+rVV10 force constants by finite differences in the DFT code, 2 runs (2 atoms): 25 to 70 s each on 8 vCPUs (AMD EPYC, Intel Xeon)."]}